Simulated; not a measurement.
{"formula": "CsLiTiBr6", "space_group": "P312", "property": "refractive index and optical absorption", "method": {"name": "r²SCAN+rVV10 by independent particles, moved to HSE06's gap, without excitons, local fields, phonons or spin–orbit coupling", "program": "dft", "known_error": "In our tests on 54 crystals with direct gaps over 1.2 eV, it missed the refractive index measured below the gap by 3% on average, while Abbe numbers were about a quarter too high, and absorption near the edge was often only half the measured."}, "notes": ["The onsets share the error of HSE06's gap. We have no test on such crystals, and in our tests on other compounds of early transition metals HSE06 was usually wider than the measured gap, mostly an edge of absorption, by 0.4 to 1.0 eV.", "The remaining notes are on the crystal's structure and ground state.", "The gap of a halide in r²SCAN+rVV10 is typically 25 to 35% too narrow, by our tests."], "caution": "Some of these results are doubtful; see the notes after them.", "structure": {"cell": {"a": 6.72, "c": 8.084}, "sites": [["Cs", "1a", 0, 0, 0], ["Li", "1d", "1/3", "2/3", 0.5], ["Ti", "1f", "2/3", "1/3", 0.5], ["Br", "6l", 0.3731, 0.0186, 0.6804]], "relaxed_in": "r²SCAN+rVV10", "starting_structure": "a calculated one from the Alexandria database"}, "values": {"refractive_index_at_long_wavelengths": 1.92, "electronic_permittivity": 3.69, "refractive_index_at_589_nm": 2.07, "refractive_index_at_589_nm_by_polarisation": {"across c": 2.1, "along c": 2.02}, "birefringence_at_long_wavelengths": 0.03, "birefringence_at_589_nm": 0.073, "abbe_number": 5.6, "onset_of_direct_absorption_at_1_per_μm_eV": 2.86, "onset_above_band_gap_eV": 0.01, "onset_of_direct_absorption_at_10_per_μm_eV": 2.93, "direct_absorption_at_589_nm_per_μm": 0, "efficiency_of_an_ideal_solar_cell_0.5_μm_thick_by_direct_absorption_percent": 6.3}, "ground_state": {"method": "r²SCAN+rVV10", "program": "dft", "energy_above_hull_meV_per_atom": 71, "magnetic_order": "none"}, "notes_on_the_results": {"notes": ["Every transition is moved up by 0.88 eV, which makes the least direct gap 2.86 eV, as in HSE06. That is also its band gap, to within 0.02 eV.", "The transition across r²SCAN+rVV10's least direct gap, at Γ, is weak: its Kane energy 2|p|²/m is 0.28 eV, as a mean over polarisations (0.42 across c and 0.00 along c). That is summed over the 2 transitions within about 0.03 eV of the lowest. The first transition at that point whose mean Kane energy is 1 eV or more lies 1.69 eV higher. But absorption is strong just above that gap, so the transition across the least direct gap doesn't describe the edge.", "Some polarisation reaches 1 per μm at 2.86 eV, and at 2.94 eV all of them do, a spread of 0.08 eV. By axis, it is first reached at 2.86 eV across c and 2.94 eV along c.", "Up to 10 eV, the mean ε₂, smoothed by 0.1 eV, has peaks of 3.0 at 3.1 eV, 4.4 at 3.6 eV, 3.3 at 5.1 eV and 3.1 at 6.4 eV.", "Sunlight (AM1.5G) offers 2.8 mA/cm² above the band gap of 2.85 eV, of which a film 500 nm thick on a mirror, with no reflection at its front, absorbs 2.7. With only the radiative loss of a perfect absorber with that gap, a film's efficiency would be 6.3%.", "Spin–orbit coupling, which is left out, narrows the least direct gap by 0.18 eV, and may move the onsets by as much. The Abbe number would be lower, with the edge so near to blue light."]}, "run_times": {"this_property": ["HSE06 single point with band energies (9 atoms, 48 k-points, bands at 4 k-points): 26 s on 16 vCPUs (Intel Xeon).", "r²SCAN+rVV10 single point with independent-particle optics (9 atoms, 81 k-points, 93 bands, k·p interpolation between the k-points): 55 s on 4 vCPUs (Intel Xeon).", "r²SCAN+rVV10 single point with independent-particle optics (9 atoms, 81 k-points, 1 k-point for the optics, 24 empty bands): 41 s on 4 vCPUs (Intel Xeon).", "Together these used 13 vCPU-minutes."]}}